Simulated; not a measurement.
{"formula": "BaNi", "space_group": "Cmcm", "property": "magnetic ground state among collinear orders", "method": {"name": "r²SCAN", "program": "dft", "known_error": "On metals of V to Ni other than oxides and halides in our tests, it told rightly whether a magnet has a net moment or is an antiferromagnet in 82 of 96, made strong magnets' net moments 14% too large on average, and gave moments to 13 of 22 that have no magnetic order. Its competing phases and elements may have used any of our builds. Put on one zero, their energies agreed within 0.13 meV per atom in nine of ten, but about one magnetic run in fifty ended in another state."}, "notes": ["The moments are spins alone, and a site's is that within a sphere whose radius is about 0.4 of its atom's shortest bond.", "Plain r²SCAN's moments in the antiferromagnetic metals that we tested were about right where the measured ones are large, but 1 to 2 μB too high where those are about 2 μB or less. Plain r²SCAN also gives moments, small or large, to many metals that have no magnetic order."], "caution": "Some of these results are doubtful; see the notes after them.", "values": {"magnetic_order": "antiferromagnetic", "kind_of_order_is_decided_in_this_method": false, "net_moment_μB_per_formula_unit": 0.0, "site_moments_μB": {"Ni": [0.2, -0.2]}, "list_of_orders": [{"order": "the ground state's order (spins opposed in all of the Ni–Ni pairs at 7.11 Å)", "energy_meV_per_magnetic_atom": -1.0}, {"order": "parallel spins", "energy_meV_per_magnetic_atom": 0}, {"order": "no moments", "energy_meV_per_magnetic_atom": 1.6}]}, "structure": {"cell": {"a": 4.357, "b": 14.395, "c": 4.27}, "sites": [["Ba", "4c", 0, 0.1215, 0.25], ["Ni", "4c", 0, 0.4744, 0.25]], "relaxed_in": "r²SCAN", "starting_structure": "a calculated one, made by putting other elements into a structure from the Materials Project or the Crystallography Open Database and relaxing it with the learned potential PET-OMat"}, "ground_state": {"method": "r²SCAN", "program": "dft", "energy_above_hull_meV_per_atom": 94}, "notes_on_the_results": {"notes": ["By their coarse meshes of k-points, the list's energies can be several meV off.", "The crystal's relaxation moved far from the starting structure.", "Another structure of this formula, one from OQMD in space group P6_3/mmc, lies 60 meV per atom below the crystal.", "The magnetic order is undecided, since the lowest states are too close to rank with confidence. The values are for one of them. Spins are parallel out to 6.45 Å, and opposed in all of the Ni–Ni pairs at 7.14 Å and in all at 7.52 Å. The spins form alternating (100) layers, 2.2 Å apart. DFT often gives a metal weak moments that the real one lacks, so this one's may not be real.", "This is the lowest state found from 15 collinear starts. The list's distances and energies, per Ni, are from rougher runs with fewer k-points, on the structure relaxed from parallel spins. With the two compared states relaxed and with the full k-points, this state lies 0.9 meV per Ni below parallel spins."]}}